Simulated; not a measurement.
{"formula": "USnO", "space_group": "P4/nmm", "property": "Bader charges", "method": {"name": "r²SCAN, with Bader's analysis of the density", "program": "our DFT code", "known_error": "In our tests on over 100 crystals, our DFT code's and VASP's mean charges of an element differed by 0.01 e in the median, and by about 0.3 e at most, in perchlorates, where our DFT code's match a calculation with all the electrons."}, "notes": ["A Bader charge is not an oxidation state: in a salt it's usually smaller, and in an alloy it also counts how the atoms share the space.", "Our own script averages the atoms' charges, and gives any maximum of the density on a bond between two like atoms of a non-metal or metalloid to those atoms.", "Electrons between the atoms, as in an electride, count as an atom's unless the density has a maximum there.", "The values leave out spin–orbit coupling.", "The remaining notes are on the crystal's structure and ground state.", "A partly filled 5f shell has several states in r²SCAN, and a calculation can end in one that is up to 0.1 eV per atom above the lowest, with another gap and another ranking of the magnetic orders. In our tests, r²SCAN's volumes for metals with moments on uranium ran from 4% too small to 7% too large.", "DFT can miss strong correlation in the 5f bands of uranium, so the real states at the Fermi level may be quite different.", "Without a U, r²SCAN can turn an insulating oxide or halide with moments into a metal.", "r²SCAN can give a metal moments that are too large, or that the real one lacks, and can choose the wrong order."], "caution": "The crystal's structure or ground state is in some doubt; see the notes after the results.", "structure": {"origin_choice": 2, "cell": {"a": 3.994, "c": 7.888}, "sites": [["U", "2c", 0.25, 0.25, 0.1544], ["Sn", "2c", 0.25, 0.25, 0.5777], ["O", "2a", 0.75, 0.25, 0]], "relaxed_in": "r²SCAN", "starting_structure": "a calculated one from the Alexandria database"}, "values": {"mean_charges_e": {"U": 1.96, "Sn": -0.61, "O": -1.35}, "mean_basin_volumes_Å3": {"U": 20.8, "Sn": 30.0, "O": 12.2}}, "ground_state": {"method": "r²SCAN", "program": "our DFT code", "energy_above_hull_meV_per_atom": 31, "magnetic_order": "ferromagnetic", "kind_of_order_is_decided_in_this_method": false}, "notes_on_the_results": {"notes": ["The remaining notes are on the crystal's structure and ground state.", "The ground state's moments on uranium are the spins alone, without the orbital moments that spin–orbit coupling brings. The real moments on uranium, and their order, may be quite different, and in many such metals they vanish.", "The magnetic order is undecided, since an order that lay near or below parallel spins in rougher runs has no final run on this structure.", "A distortion to a lower symmetry shifts atoms by up to 0.03 Å, which is averaged out in the structure that is given.", "Spin–orbit coupling takes the ground state's density of states at the Fermi level from 0.51 to 0.63 per eV per atom."]}, "run_times": {"this_property": ["Our DFT code, r²SCAN single point with Bader charges, with its SCF unconverged (24 atoms, 256 k-points, spin-polarised): 10 min on 16 vCPUs (AMD EPYC).", "Our DFT code, r²SCAN single point with Bader charges (24 atoms, 256 k-points, spin-polarised): 36 min on 32 vCPUs (AMD EPYC).", "Together these used 22 vCPU-hours."]}}